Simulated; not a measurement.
{"formula": "C30H14F10", "space_group": "P-1", "property": "band gap", "method": {"name": "HSE06, without phonons or spin–orbit coupling, but for the values that name the coupling", "program": "dft", "known_error": ""}, "notes": ["Coordinates of k are in the reciprocal axes of the conventional cell."], "values": {"band_gap_eV": 1.86, "gap_type": "indirect", "valence_top_at": "zone-boundary point k = (0.5, 0, 0.5)", "conduction_bottom_at": "zone-boundary point k = (0.5, 0.5, 0)", "least_direct_gap_eV": 2.03, "least_direct_gap_at": "zone-boundary point k = (0.5, 0, 0.5)", "band_gap_with_spin_orbit_eV": 1.86}, "structure": {"cell": {"a": 5.953, "b": 7.264, "c": 12.818, "alpha": 79.56, "beta": 83.49, "gamma": 86.35}, "sites": [["C", "2i", 0.0087, 0.0162, 0.1897], ["C", "2i", 0.033, 0.2061, 0.5226], ["C", "2i", 0.0459, 0.5189, 0.7461], ["C", "2i", 0.0536, 0.6777, 0.5591], ["C", "2i", 0.0657, 0.0389, 0.704], ["C", "2i", 0.0671, 0.8499, 0.3691], ["C", "2i", 0.0607, 0.5288, 0.1515], ["C", "2i", 0.0671, 0.3719, 0.3357], ["C", "2i", 0.2258, 0.9645, 0.1514], ["C", "2i", 0.2862, 0.8014, 0.327], ["C", "2i", 0.2863, 0.4692, 0.1257], ["C", "2i", 0.2944, 0.3154, 0.3101], ["C", "2i", 0.365, 0.8565, 0.2208], ["C", "2i", 0.3926, 0.523, 0.0181], ["C", "2i", 0.3999, 0.3613, 0.2083], ["H", "2i", 0.0305, 0.3853, 0.9099], ["H", "2i", 0.2029, 0.1464, 0.5088], ["H", "2i", 0.2197, 0.4708, 0.7281], ["H", "2i", 0.2231, 0.6151, 0.549], ["H", "2i", 0.2852, 0.6087, 0.9637], ["H", "2i", 0.3905, 0.2342, 0.3709], ["H", "2i", 0.426, 0.6867, 0.8078], ["F", "2i", 0.1261, 0.881, 0.8768], ["F", "2i", 0.2765, 0.9825, 0.6711], ["F", "2i", 0.2977, 0.0183, 0.0494], ["F", "2i", 0.4289, 0.6971, 0.3899], ["F", "2i", 0.4261, 0.1948, 0.8158]], "relaxed_in": "r²SCAN+rVV10", "starting_structure": "a measured one from the Crystallography Open Database"}, "ground_state": {"method": "r²SCAN+rVV10", "program": "dft", "energy_above_hull_meV_per_atom": 321, "band_gap_eV": 1.36, "magnetic_order": "none"}, "notes_on_the_results": {"notes": ["Spin–orbit coupling doesn't change the gap in r²SCAN on this structure, and so is taken not to change HSE06's.", "The remaining notes are on the crystal's structure and ground state.", "Its volume ends 5% smaller than in the measured structure from which it began. The calculation leaves out thermal and zero-point expansion."]}, "run_times": {"this_property": ["HSE06 single point with band energies (54 atoms, 30 k-points, bands at 6 k-points): 33 s on 32 vCPUs (Intel Xeon).", "r²SCAN single point, 2 runs (54 atoms): 7 s (24 k-points) and 11 s (80 k-points) on 16 vCPUs.", "r²SCAN single point with band energies, 3 runs (54 atoms, 24 k-points): from 6 s (bands at 15 k-points) to 15 s (bands at 104 k-points) on 16 vCPUs (AMD EPYC), summing to 31 s.", "r²SCAN+SOC single point with band energies (54 atoms, 24 k-points, with a search for the band edges over many further k-points): 25 s on 16 vCPUs (Intel Xeon).", "Together these used 37 vCPU-minutes.", "Of these, the runs added for a study of the band edges with spin–orbit coupling (methods run: r²SCAN, r²SCAN+SOC) used 20 vCPU-minutes.", "A calculation may also rest on runs that weren't added for it."]}}